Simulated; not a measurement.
{"formula": "TaRu3", "space_group": "I4/mmm", "property": "electron–phonon coupling and superconductivity", "method": {"name": "Harmonic phonons and their coupling to the electrons by linear response in PBEsol, with spin–orbit coupling, and then the isotropic Eliashberg equations, with an assumed μ* of 0.13, the conventional value (arXiv:cond-mat/9604124), which we take at the phonons' root mean square energy", "program": "dft", "known_error": "In our tests on 11 heavy superconductors it gave 0.4 to 3.4 times the measured transition temperatures, and typically 0.8 times."}, "notes": ["The mesh of phonons stands for a supercell 11 Å wide. The electrons' smearing of 0.4 eV, with which the phonons were calculated, can hide a weak charge-density wave. For the sums over the Fermi surface, the phonons and their coupling were interpolated onto a much denser mesh.", "Our own script gets the gap at 0 K, which is Δ and not 2Δ, from the isotropic transition by Mitrović's fit, the coherence length from that gap, and the penetration depth from λ and the plasma energy, as means over directions for a crystal without defects.", "It's in PBEsol since we don't run r²SCAN's linear response with spin–orbit coupling."], "caution": "Some of these results are doubtful; see the notes after them.", "values": {"electron_phonon_coupling_lambda": 0.67, "lambda_by_the_element_that_moves": {"Ta": 0.2, "Ru": 0.48}, "three_lowest_branches_share_of_lambda_percent": 16, "most_strongly_coupled_share_of_the_zone_that_gives_half_of_lambda_percent": 48, "superconducting_temperature_K": 4.5, "superconducting_temperature_at_other_mu_star_K": {"0.10": 6.2, "0.16": 3.1}, "superconducting_temperature_anisotropic_K": 4.9, "superconducting_temperature_by_mcmillans_formula_K": 4.8, "superconducting_temperature_by_allen_and_dynes_formula_K": 4.9, "superconducting_gap_meV": 0.69, "gap_spread_percent": 54, "london_penetration_depth_nm": 43, "coherence_length_nm": 79, "sommerfeld_coefficient_with_phonon_enhancement_mJ_per_K2_per_mol_of_formula_units": 16, "states_of_both_spins_at_fermi_level_per_eV_per_atom": 1.0, "plasma_energy_eV": 5.9, "root_mean_square_fermi_speed_1e6_m_per_s": 0.44, "coupling_weighted_logarithmic_mean_phonon_energy_meV": 17, "coupling_weighted_root_mean_square_phonon_energy_meV": 19, "lambda_times_mean_square_phonon_energy_meV2": 240, "phonon_energy_below_which_half_of_lambda_lies_meV": 18, "highest_phonon_energy_meV": 29}, "structure": {"cell": {"a": 3.856, "c": 15.658}, "sites": [["Ta", "4e", 0, 0, 0.1196], ["Ru", "4c", 0, 0.5, 0], ["Ru", "4d", 0, 0.5, 0.25], ["Ru", "4e", 0, 0, 0.3716]], "relaxed_in": "r²SCAN", "starting_structure": "a calculated one from the Alexandria database"}, "ground_state": {"method": "r²SCAN", "program": "dft", "energy_above_hull_meV_per_atom": 83, "magnetic_order": "none"}, "notes_on_the_results": {"notes": ["The values aren't for the structure given, but for the one to which it relaxes again in PBEsol without spin–orbit coupling, where its volume is 1.4% smaller.", "The anisotropic transition temperature is from equations that let the gap vary over the Fermi surface, and follow the density of states away from the Fermi level. At a quarter of that temperature, the middle 90% of the states at the Fermi level have gaps of 0.51 to 0.91 meV, a spread of 54% of their mean.", "With an eighth of the points on the mesh for the Fermi surface, λ comes out within 1%, and the transition 0.1 K higher. The full mesh's density of states is within 3% of the converged one. The phonons' own mesh wasn't refined. The phonons were calculated directly at none of the wavevectors that would double the primitive cell, so an instability there could be missed.", "The remaining notes are on the crystal's structure and ground state.", "Another structure of this formula, one from the Materials Project in space group Pm-3m, lies 18 meV per atom below the crystal."]}, "run_times": {"this_property": ["PBEsol single point, 2 runs (8 atoms): 5 s (72 k-points) and 15 s (800 k-points) on 4 vCPUs (Intel Xeon).", "PBEsol relaxation (8 atoms, 400 k-points, 5 steps): 18 s on 4 vCPUs (Intel Xeon).", "PBEsol+SOC DFPT electron–phonon coupling with its ground state, Boltzmann resistivity and Eliashberg equations (8 atoms, 243 k-points, 9-point q-mesh, 4,608-point fine k- and q-mesh): 2.4 h on 60 vCPUs (Intel Xeon).", "Together these used 142 vCPU-hours."]}}